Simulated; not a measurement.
{"formula": "Na3ScF6", "space_group": "P2_1/c", "property": "refractive index and optical absorption", "method": {"name": "r²SCAN by independent particles, moved to HSE06's gap, without excitons, local fields, phonons or spin–orbit coupling", "program": "dft", "known_error": "In our tests on 54 crystals with direct gaps over 1.2 eV, it missed the refractive index measured below the gap by 3% on average, while Abbe numbers were about a quarter too high, and absorption near the edge was often only half the measured."}, "notes": ["The onsets rest on HSE06's gap, which is too narrow in such halides, and leave out excitons, which lower a real edge and so take back part of that error. In our tests on five, that gap lay from 1.5 eV under the measured edge of absorption to 0.3 above it.", "The remaining notes are on the crystal's structure and ground state.", "The gap of a halide in r²SCAN is typically 25 to 35% too narrow, by our tests."], "structure": {"cell": {"a": 5.536, "b": 5.792, "c": 9.666, "beta": 123.73}, "sites": [["Na", "2a", 0, 0, 0], ["Na", "4e", 0.221, 0.0596, 0.7399], ["Sc", "2d", 0.5, 0, 0.5], ["F", "4e", 0.1474, 0.1792, 0.4455], ["F", "4e", 0.2483, 0.7137, 0.4198], ["F", "4e", 0.3966, 0.0682, 0.2681]], "relaxed_in": "r²SCAN", "starting_structure": "a measured one from the Crystallography Open Database"}, "values": {"refractive_index_at_long_wavelengths": 1.4, "electronic_permittivity": 1.97, "refractive_index_at_589_nm": 1.41, "birefringence_at_long_wavelengths": 0.006, "birefringence_at_589_nm": 0.007, "abbe_number": 84, "onset_of_direct_absorption_at_1_per_μm_eV": 9.33, "onset_above_band_gap_eV": 0.0, "onset_of_direct_absorption_at_10_per_μm_eV": 9.38, "direct_absorption_at_589_nm_per_μm": 0, "efficiency_of_an_ideal_solar_cell_0.5_μm_thick_by_direct_absorption_percent": 0.0}, "measured": ["Measured: refractive index 1.368 (β, at 589 nm, in the basal plane)."], "ground_state": {"method": "r²SCAN", "program": "dft", "energy_above_hull_meV_per_atom": 0, "magnetic_order": "none"}, "notes_on_the_results": {"notes": ["Every transition is moved up by 1.36 eV, which makes the least direct gap 9.33 eV, as in HSE06. That is also its band gap.", "The transition across r²SCAN's least direct gap, at Γ, is allowed: its Kane energy 2|p|²/m is 1.48 eV, as a mean over polarisations. Another strong transition lies only 0.12 eV higher, and isn't counted.", "Up to 16 eV, the mean ε₂, smoothed, has peaks of 2.9 at 9.9 eV and 3.1 at 11.9 eV."]}, "run_times": {"this_property": ["HSE06 single point with band energies (20 atoms, 24 k-points, bands at 10 k-points): 30 s on 16 vCPUs (AMD EPYC).", "r²SCAN single point with independent-particle optics, 2 runs (20 atoms, 72 k-points): 23 s (1 k-point for the optics, 57 empty bands) and 7.2 min (79 empty bands) on 4 vCPUs (AMD EPYC).", "Together these used 38 vCPU-minutes."]}}